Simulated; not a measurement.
{"formula": "MgAuAl4Ge2", "space_group": "R-3m", "property": "Mössbauer parameters", "of": {"nucleus": "197Au"}, "method": {"name": "r²SCAN", "program": "dft", "known_error": "Those of linear gold(I) were 11 to 38% too small, and those of square-planar gold(III) up to 1.9 mm/s off, most of all where the measured one is near zero."}, "notes": ["Spin–orbit coupling is left out, which can move the gradients at and beside Au. In our tests it moved some heavy elements' by next to nothing, and Bi's in Bi₂Se₃ by over half.", "The line was fitted to shifts from −1.47 to +2.45 mm/s, so one outside that range may be further off."], "values": {"sites": {"Au": {"isomer_shift_mm_per_s": null, "quadrupole_splitting_mm_per_s": -0.38, "Vzz_1e21_V_per_m2": -3.62, "asymmetry": 0, "Vzz_axis": "along c (towards a neighbouring Al)"}}}, "structure": {"cell": {"a": 4.143, "c": 30.96}, "sites": [["Mg", "3a", 0, 0, 0], ["Au", "3b", 0, 0, 0.5], ["Al", "6c", 0, 0, 0.1962], ["Al", "6c", 0, 0, 0.4154], ["Ge", "6c", 0, 0, 0.2804]], "relaxed_in": "r²SCAN", "starting_structure": "a calculated one, made by putting other elements into a structure from the Materials Project or the Crystallography Open Database and relaxing it with the learned potential PET-OMat"}, "ground_state": {"method": "r²SCAN", "program": "dft", "energy_above_hull_meV_per_atom": 0, "magnetic_order": "none"}, "notes_on_the_results": {"notes": ["The parameters are for atoms at rest. Velocities are for the γ ray of 77.3 keV. The splitting has the sign of eQVzz, for the ground level's tabulated quadrupole moment Q of +547 mb (Stone, IAEA, INDC(NDS)-0833, 2021).", "At Au the isomer shift comes out as +5.86 mm/s.", "By Löwdin's projections in the DFT code, Au's d orbitals hold 9.47 electrons, and dxy + dx²−y² − (dxz + dyz)/2 − dz² is +0.01, with z along the axis of Vzz. These counts move charge from anions to cations, so they compare only between sites with like neighbours, and to about 0.03 electron. A positive imbalance makes Vzz more positive, but uneven p orbitals, which aren't counted, often outweigh it.", "The isomer shift is against a source in Pt, from the density at the nucleus by a straight line that is fitted to the measured shifts of 12 sites. It misses those by nearly a fifth of their range, so the shift isn't given as a value."]}, "run_times": {"this_property": ["r²SCAN single point with electric field gradients (8 atoms, 3,267 k-points): 67 s on 4 vCPUs (Intel Xeon).", "r²SCAN single point with electric field gradients on a coarser k-mesh as a check (8 atoms, 1,350 k-points): 27 s on 4 vCPUs (Intel Xeon).", "r²SCAN single point (8 atoms, 722 k-points): 16 s on 4 vCPUs (AMD EPYC).", "Together these used 7.3 vCPU-minutes."]}}